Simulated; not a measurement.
{"conductor": "W (bcc)", "boundary": "Σ5 (310)[001] symmetric tilt boundary", "disorientation_deg": 36.9, "guest": "Ti", "series": ["The resistance that guests add to the Σ5 (310)[001] symmetric tilt boundary of W (bcc)", "The resistance that Ti adds to conductors' grain boundaries"], "method": "Landauer transmission at zero bias between two semi-infinite perfect crystals, from plane-wave PAW DFT in our DFT code, in r²SCAN, PBEsol, LAK (the meta-GGA of Lebeda, Aschebrock and Kümmel) and PBEsol+SOC (with spin–orbit coupling), all on one structure. The junction's potential comes from a slab of 49 atoms, with about 15 Å or more of each crystal, k-points that span 38 Å or more, a Gaussian smearing of 0.1 eV and no search for lower electronic states. Each crystal's potential comes from a bulk run of its own. The plane waves fade out smoothly around 360 eV in r²SCAN, 330 eV in PBEsol, 570 eV in LAK and 330 eV in PBEsol+SOC. The conductance per area, G, is averaged over the electrons' energies at 300 K, with the atoms at rest, and is summed over 2,316 inequivalent k-points in r²SCAN, which the program refined. With G₁ and G₂ the perfect crystals' ballistic conductances, the specific resistance is 1/G − (1/G₁ + 1/G₂)/2, a formula that takes the arriving electrons' directions to be randomised. 1 fΩ m² is 10⁻¹⁵ Ω m². Those sizes and methods are of the cell with 6.3 guests per nm². The clean boundary has the same cutoffs, in its own repeat.", "structure_found_by": "The clean boundary is flat, ordered and at 0 K. 2,115 trials on interatomic potentials, ranked by the learned potential PET-MAD, proposed its forms. r²SCAN relaxed the best in a periodic bicrystal, whose boundaries are about 13 Å apart, and this is the lowest that ended soundly, or the simplest that ties with it. It was then set between two perfect crystals at r²SCAN's lattice, which were held at the offset of that bicrystal's grains, and r²SCAN relaxed the 19 Å between them again, in a slab with about 7 Å or more of each. At 1.26 guests per nm², a learned potential proposed the guest's sites, r²SCAN relaxed 4 of them, and the lowest sound one was taken. Each denser cell starts from that site in a smaller repeat, with no new search, so it needn't be the lowest form at its coverage, and whether it would form wasn't calculated. Every cell was relaxed as a bicrystal with guests at one of its two boundaries, whose grains could part and slide, and then between perfect crystals as the clean one was. The guests are an ordered array, and not a random one. The dilute guest had no moment over 0.1 μB, so no cell has spin.", "tests": "On 15 ordered grain boundaries in 11 conductors, 25 Å of each crystal in the slab changed the resistance by at most 0.5%. Relaxing a region about 10 Å thicker around each of those boundaries changed its resistance by at most 2%. As a second code, SIESTA with TBtrans repeated 200 of our smaller ordered boundaries in PBEsol, on the same structures and by the same formula. Of those, 95 had a guest, and 183 were drawn at random. It gave no result on 2 more. Our DFT code's whole resistance differed from SIESTA's by a median 1.3%, and by at most 20%. In seven null tests, in which the guest was the host's own atom in a shaken supercell, the resistance came within 1.5% of the clean boundary's, and our margin for a real change is twice that. Without the refined run, what the guests add in the main method moved by a median 0.2% of the clean boundary's resistance, and by at most 3%, in 51 cells of 19 cases. A null test at copper's coherent twin was then 3.6% off, so without that run the margin is 7% at a boundary that reflects under a tenth.", "lab_check": "We found no usable measurement of what a known amount of an impurity adds to a boundary's resistance. On elemental metals' clean boundaries this method missed its lab check, as in earlier studies, since real polycrystals resisted up to several times as much.", "the_dilute_site": {"about": "In r²SCAN, PBEsol and RPBE, on r²SCAN's structures, scaled to each method's lattice, at a fixed length and at 0 K. A negative energy favours the boundary over the guest's lowest site in the bulk. In 20 tests, twice the area moved such an energy by about 0.04 eV on average (3 to 6% of the mean size), and by 0.2 eV at most. The lab check above isn't of these energies.", "sort": "in place of W", "distance_from_the_boundary's_plane_A": 1.19, "segregation_energy_eV": {"r²SCAN": 0.09, "PBEsol": 0.13, "RPBE": 0.13}}, "by_coverage": [{"guests_per_nm2": 1.26, "guests'_spacing_along_their_rows_and_between_those_A": [9.4, 8.5], "doubts": ["Some of these results are doubtful; see the notes after them."], "results": {"r²SCAN": {"specific_resistance_fOhm_m2": 1.21, "conductance_per_fOhm_m2": 0.4242, "perfect_crystal's_ballistic_conductance_per_fOhm_m2": 0.87, "percent_of_channels_reflected": 51.2, "program's_estimate_of_the_k_sum's_error_in_the_conductance_percent": 0.7}, "PBEsol": {"specific_resistance_fOhm_m2": 1.09, "conductance_per_fOhm_m2": 0.4668, "perfect_crystal's_ballistic_conductance_per_fOhm_m2": 0.952, "percent_of_channels_reflected": 51.0, "program's_estimate_of_the_k_sum's_error_in_the_conductance_percent": 0.7}, "LAK": {"specific_resistance_fOhm_m2": 1.39, "conductance_per_fOhm_m2": 0.371, "perfect_crystal's_ballistic_conductance_per_fOhm_m2": 0.765, "percent_of_channels_reflected": 51.5, "program's_estimate_of_the_k_sum's_error_in_the_conductance_percent": 0.7}, "PBEsol+SOC": {"specific_resistance_fOhm_m2": 1.33, "conductance_per_fOhm_m2": 0.3895, "perfect_crystal's_ballistic_conductance_per_fOhm_m2": 0.806, "percent_of_channels_reflected": 51.7, "program's_estimate_of_the_k_sum's_error_in_the_conductance_percent": 0.8}}, "clean_boundary's_specific_resistance_fOhm_m2": {"r²SCAN": 1.13, "PBEsol": 1.03, "LAK": 1.28, "PBEsol+SOC": 1.24}, "added_resistance_fOhm_m2": {"r²SCAN": 0.07, "PBEsol": 0.06, "LAK": 0.1, "PBEsol+SOC": 0.09}, "added_as_percent_of_the_clean": {"r²SCAN": 7, "PBEsol": 6, "LAK": 8, "PBEsol+SOC": 7}, "agreement": "All 4 methods with a value have it raise the resistance, by 6% to 8%.", "in_r²SCAN": {"guest's_neighbours_within_1.25_times_its_shortest_bonds_A": {"W": [2.56, 2.67, 2.68, 2.69, 2.78, 2.81, 3.12, 3.12, 3.15, 3.17, 3.19, 3.2]}, "widening_over_the_clean_boundary_A": -0.01, "grains'_slide_from_the_start_A": 0.02, "largest_change_in_a_distance_under_3.5_A_from_the_start_A": 0.02, "guest's_Bader_charge_e": 1.22}, "notes_on_the_results": {"doubts": ["In r²SCAN and PBEsol and LAK and PBEsol+SOC this cell or the clean one lacks the second, refined self-consistent run, so their difference is less sure."]}}, {"guests_per_nm2": 3.15, "guests'_spacing_along_their_rows_and_between_those_A": [5.3, 6.0], "doubts": ["Some of these results are doubtful; see the notes after them."], "results": {"r²SCAN": {"specific_resistance_fOhm_m2": 1.27, "conductance_per_fOhm_m2": 0.4132, "perfect_crystal's_ballistic_conductance_per_fOhm_m2": 0.87, "percent_of_channels_reflected": 52.5, "program's_estimate_of_the_k_sum's_error_in_the_conductance_percent": 0.8}, "PBEsol": {"specific_resistance_fOhm_m2": 1.16, "conductance_per_fOhm_m2": 0.4514, "perfect_crystal's_ballistic_conductance_per_fOhm_m2": 0.952, "percent_of_channels_reflected": 52.6, "program's_estimate_of_the_k_sum's_error_in_the_conductance_percent": 0.8}, "LAK": {"specific_resistance_fOhm_m2": 1.48, "conductance_per_fOhm_m2": 0.3588, "perfect_crystal's_ballistic_conductance_per_fOhm_m2": 0.766, "percent_of_channels_reflected": 53.2, "program's_estimate_of_the_k_sum's_error_in_the_conductance_percent": 0.7}, "PBEsol+SOC": {"specific_resistance_fOhm_m2": 1.45, "conductance_per_fOhm_m2": 0.3723, "perfect_crystal's_ballistic_conductance_per_fOhm_m2": 0.807, "percent_of_channels_reflected": 53.9, "program's_estimate_of_the_k_sum's_error_in_the_conductance_percent": 0.8}}, "clean_boundary's_specific_resistance_fOhm_m2": {"r²SCAN": 1.13, "PBEsol": 1.03, "LAK": 1.28, "PBEsol+SOC": 1.24}, "added_resistance_fOhm_m2": {"r²SCAN": 0.14, "PBEsol": 0.14, "LAK": 0.2, "PBEsol+SOC": 0.21}, "added_as_percent_of_the_clean": {"r²SCAN": 12, "PBEsol": 13, "LAK": 15, "PBEsol+SOC": 17}, "agreement": "All 4 methods with a value have it raise the resistance, by 12% to 17%.", "in_r²SCAN": {"guest's_neighbours_within_1.25_times_its_shortest_bonds_A": {"W": [2.56, 2.68, 2.68, 2.69, 2.78, 2.8, 3.11, 3.13, 3.16, 3.16, 3.18, 3.2]}, "widening_over_the_clean_boundary_A": -0.02, "grains'_slide_from_the_start_A": 0.06, "largest_change_in_a_distance_under_3.5_A_from_the_start_A": 0.06, "guest's_Bader_charge_e": 1.21}, "notes_on_the_results": {"doubts": ["In r²SCAN and PBEsol and LAK and PBEsol+SOC this cell or the clean one lacks the second, refined self-consistent run, so their difference is less sure."]}}, {"guests_per_nm2": 6.3, "guests'_spacing_along_their_rows_and_between_those_A": [3.2, 5.0], "doubts": ["Some of these results are doubtful; see the notes after them."], "results": {"r²SCAN": {"specific_resistance_fOhm_m2": 1.63, "conductance_per_fOhm_m2": 0.3592, "perfect_crystal's_ballistic_conductance_per_fOhm_m2": 0.87, "percent_of_channels_reflected": 58.7, "program's_estimate_of_the_k_sum's_error_in_the_conductance_percent": 0.6}, "PBEsol": {"specific_resistance_fOhm_m2": 1.49, "conductance_per_fOhm_m2": 0.393, "perfect_crystal's_ballistic_conductance_per_fOhm_m2": 0.951, "percent_of_channels_reflected": 58.7, "program's_estimate_of_the_k_sum's_error_in_the_conductance_percent": 0.6}, "LAK": {"specific_resistance_fOhm_m2": 1.91, "conductance_per_fOhm_m2": 0.311, "perfect_crystal's_ballistic_conductance_per_fOhm_m2": 0.766, "percent_of_channels_reflected": 59.4, "program's_estimate_of_the_k_sum's_error_in_the_conductance_percent": 0.6}, "PBEsol+SOC": {"specific_resistance_fOhm_m2": 1.76, "conductance_per_fOhm_m2": 0.333, "perfect_crystal's_ballistic_conductance_per_fOhm_m2": 0.807, "percent_of_channels_reflected": 58.7, "program's_estimate_of_the_k_sum's_error_in_the_conductance_percent": 0.8}}, "clean_boundary's_specific_resistance_fOhm_m2": {"r²SCAN": 1.13, "PBEsol": 1.03, "LAK": 1.28, "PBEsol+SOC": 1.24}, "added_resistance_fOhm_m2": {"r²SCAN": 0.5, "PBEsol": 0.47, "LAK": 0.63, "PBEsol+SOC": 0.52}, "added_as_percent_of_the_clean": {"r²SCAN": 44, "PBEsol": 45, "LAK": 49, "PBEsol+SOC": 42}, "agreement": "All 4 methods with a value have it raise the resistance, by 42% to 49%.", "in_r²SCAN": {"guest's_neighbours_within_1.25_times_its_shortest_bonds_A": {"W": [2.56, 2.68, 2.68, 2.71, 2.81, 2.81, 3.12, 3.14, 3.15, 3.17], "Ti": [3.17, 3.17]}, "widening_over_the_clean_boundary_A": -0.04, "grains'_slide_from_the_start_A": 0.12, "largest_change_in_a_distance_under_3.5_A_from_the_start_A": 0.07, "guest's_Bader_charge_e": 1.18}, "notes_on_the_results": {"doubts": ["In r²SCAN and PBEsol and LAK and PBEsol+SOC this cell or the clean one lacks the second, refined self-consistent run, so their difference is less sure."]}}], "the_boundary": {"about": "In r²SCAN, for the clean boundary in the periodic bicrystal. A bond joins atoms within 3.83 Å. An atom is disturbed if its neighbours lie, as a root mean square, over a tenth of the shortest bond from their places in either grain.", "lattice_constants_A": [3.169, 3.169, 3.169], "energy_J_m2": 2.387, "excess_volume_A3_per_A2": 0.31, "repeat's_area_A2": 15.9, "the_boundary's_plane_is": "no mirror or glide plane", "disturbed_atoms_per_nm2": 31.5, "net_bonds_missing_per_nm2": 12.6, "shortest_distances_A": {"bicrystal": {"W–W": 2.57}, "bulk": {"W–W": 2.74}}}, "structure_at_6.3_guests_per_nm2": {"guest's_place_among_the_atoms_between_counted_from_0": 8, "repeat_in_the_plane_A": [[3.169, 0.0, 0.0], [1.5845, 5.0106, 0.0]], "lower_crystal": {"fills_the_heights_below_A": 3.665, "vectors_A": [[3.169, 0.0, 0.0], [-1.5845, 5.0106, 0.0], [-1.5845, 2.0042, 1.0021]], "atoms_A": [["W", 3.476, 3.499, 7.172]]}, "atoms_between_A": [["W", 3.476, 2.496, 4.164], ["W", 1.894, 4.498, 5.17], ["W", 1.893, 1.49, 6.168], ["W", 3.475, 3.495, 7.172], ["W", 0.303, 0.492, 8.17], ["W", 1.901, 2.507, 9.176], ["W", 3.469, 4.526, 10.164], ["W", 3.469, 1.466, 11.164], ["Ti", 1.996, 3.481, 12.139], ["W", 1.571, 0.604, 13.334], ["W", 1.18, 3.618, 14.566], ["W", 2.837, 1.613, 15.453], ["W", 2.857, 4.636, 16.477], ["W", 1.261, 2.61, 17.494], ["W", 2.848, 0.615, 18.479], ["W", 2.851, 3.619, 19.478], ["W", 1.265, 1.612, 20.491], ["W", 4.434, 4.62, 21.487], ["W", 2.851, 2.618, 22.492]], "upper_crystal": {"fills_the_heights_above_A": 22.992, "vectors_A": [[-3.169, 0.0, 0.0], [1.5845, -5.0106, 0.0], [1.5845, -2.0042, 1.0021]], "atoms_A": [["W", 2.852, 3.62, 19.485]]}}, "notes_on_the_results": {"doubts": ["In r²SCAN the guest hardly binds to this boundary, if at all, so it wouldn't gather there. Its site lies 1.2 Å from the plane."]}, "run_times": ["r²SCAN relaxation between two leads, in our DFT code, 2 runs (33 atoms): 33 to 52 s each on 16 vCPUs (AMD EPYC).", "r²SCAN relaxation of a bicrystal and its third vector, in our DFT code (130 atoms): 330 s on 32 vCPUs (Intel Xeon).", "r²SCAN relaxation of a bicrystal and its third vector, in our DFT code (130 atoms): 16 s on one H100.", "r²SCAN relaxation between two leads, in our DFT code, 2 runs (66 to 165 atoms): 76 to 391 s each on 32 vCPUs (AMD EPYC).", "r²SCAN transmission in our DFT code, 2 runs (98 to 245 atoms): 940 to 11,132 s each on 32 vCPUs (AMD EPYC, Intel Xeon).", "PBEsol transmission in our DFT code, 2 runs (98 to 245 atoms): 1,613 to 5,258 s each on 32 vCPUs (AMD EPYC).", "LAK transmission in our DFT code, in which at least one calculation stopped for want of memory (245 atoms): 778 s on 32 vCPUs (AMD EPYC).", "LAK transmission in our DFT code (245 atoms): 583 s on one H100.", "PBEsol+SOC transmission in our DFT code, 3 runs (49 to 245 atoms): 241 to 2,326 s each on one H100.", "r²SCAN transmission in our DFT code, 2 runs (49 atoms): 1,304 to 2,035 s each on 16 vCPUs (Intel Xeon, Intel Xeon 6975P-C).", "PBEsol transmission in our DFT code, 2 runs (49 atoms): 2,047 to 2,254 s each on 16 vCPUs (Intel Xeon).", "LAK transmission in our DFT code, 2 runs (49 atoms): 2,109 to 3,280 s each on 16 vCPUs (AMD EPYC 9755, Intel Xeon).", "r²SCAN relaxation of a bicrystal and its third vector, in our DFT code, 4 runs (26 to 52 atoms): 27 to 141 s each on 16 vCPUs (AMD EPYC, AMD EPYC 9755, Intel Xeon Platinum 8488C).", "LAK transmission in our DFT code (98 atoms): 4,498 s on 32 vCPUs (Intel Xeon).", "PBEsol+SOC transmission in our DFT code (49 atoms): 2,405 s on 32 vCPUs (AMD EPYC)."]}